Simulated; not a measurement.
{"formula": "VO(PO4)", "space_group": "P2_1/c", "property": "band gap", "method": {"name": "HSE06, without phonons or spin–orbit coupling, but for the values that name the coupling", "program": "dft", "known_error": "In our tests on 25 oxides of early transition metals to which it gave 2 to 4 eV, HSE06 missed the measured gap, mostly an edge of absorption, by 0.4 eV on average, and was usually too wide."}, "notes": ["Coordinates of k are in the reciprocal axes of the conventional cell."], "structure": {"cell": {"a": 7.239, "b": 6.943, "c": 7.652, "beta": 121.84}, "sites": [["V", "4e", 0.2496, 0.2305, 0.0457], ["P", "4e", 0.2487, 0.625, 0.2544], ["O", "4e", 0.0508, 0.757, 0.1556], ["O", "4e", 0.2538, -0.0048, 0.9249], ["O", "4e", 0.2497, 0.1549, 0.2393], ["O", "4e", 0.2432, 0.0063, 0.5885], ["O", "4e", 0.4504, 0.7536, 0.3483]], "relaxed_in": "r²SCAN", "starting_structure": "a calculated one from the Alexandria database"}, "values": {"band_gap_eV": 3.27, "gap_type": "indirect", "valence_top_at": "zone-boundary point k = (0.5, 0.5, 0)", "conduction_bottom_at": "Γ", "least_direct_gap_eV": 3.32, "least_direct_gap_at": "Γ", "band_gap_with_spin_orbit_eV": 3.27}, "ground_state": {"method": "r²SCAN", "program": "dft", "energy_above_hull_meV_per_atom": 0, "band_gap_eV": 1.99, "magnetic_order": "none"}, "notes_on_the_results": {"notes": ["Spin–orbit coupling doesn't change the gap in r²SCAN on this structure, and so is taken not to change HSE06's."]}, "run_times": {"this_property": ["HSE06 single point with band energies (28 atoms, 36 k-points, bands at 6 k-points): 64 s on 16 vCPUs (Intel Xeon).", "r²SCAN+SOC single point with band energies (28 atoms, 36 k-points, with a search for the band edges over many further k-points): 15 s on 16 vCPUs (AMD EPYC).", "Together these used 21 vCPU-minutes.", "Of these, the runs added for a study of the band edges with spin–orbit coupling (methods run: r²SCAN+SOC) used 4.0 vCPU-minutes.", "A calculation may also rest on runs that weren't added for it."]}}